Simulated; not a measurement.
{"property": "capture of carriers at a defect's level", "host": "rhombohedral LaAlO₃", "formula": "LaAlO3", "space_group": "R-3c", "defect": "a vacancy of La", "symbol": "v_La", "level": "(0/-1)", "series": ["Capture at the levels of v_La in rhombohedral LaAlO₃", "Capture at the (0/-1) level of v_La in rhombohedral LaAlO₃, alone and with a neighbouring defect", "Capture at the (0/-1) level of defects on a site of La in rhombohedral LaAlO₃", "Capture at the (0/-1) level of a vacancy on a cation's site, in several hosts"], "method": "Every value is calculated by DFT, and not measured, in our plane-wave PAW DFT code. Each is under its method's name: the screened hybrid HSE06; DD-r²SCAN, which is r²SCAN with a share of 1/ε∞ = 0.226 of unscreened exact exchange; the middle-range hybrid HISS; or plain r²SCAN, whose gap is too narrow. The cell has 160 sites, on r²SCAN's lattice, with one mean-value k-point and smooth cutoffs centred on 510 eV (HSE06 and HISS) and 540 eV (DD-r²SCAN and r²SCAN). Each charge's start came from a search of many sites, shapes and spins in r²SCAN and HSE06, on an earlier build. HSE06 relaxed those starts. To find two states that a downhill path joins, one charge's structure is then given the other charge and relaxed. Each method relaxed both states at those spins, and followed each along the line through the minima, with closed shells kept unpolarised. Lower electronic states were searched for at both minima's structures, and not at the other points. The points take a looser SCF tolerance than the default, which moved a test's energy by under 0.2 meV. Where the carrier leaves its orbital on the defect, the difference of the two curves is extended as a straight line. Levels have Kumagai and Oba's correction (Phys. Rev. B 89, 195205), and count from that method's own band edges. The ions beyond the cell are added, as a second vibration that a point charge displaces, to the relaxation energies, Huang–Rhys factors, light, barriers and cross-sections. Cross-sections follow Alkauskas, Yan and Van de Walle (Phys. Rev. B 90, 075202), on each method's anharmonic curves. All take HSE06's electron–phonon coupling with the bands within 26 meV of the edge, uncorrected for the cell's charge, and a point charge's Sommerfeld factor at HSE06's harmonic mean mass. That analysis is by our own code. There is no spin–orbit coupling, dispersion term, vibrational entropy or narrowing of the gap by vibrations.", "lab_check": {"result": "This kind missed most of the marks that were set before it was compared with measurements. Only its levels passed. The figures are HSE06's, mostly for Si, Ge and GaN, and no gate oxide or silicon nitride was checked.", "levels": "Passed in HSE06 and DD-r²SCAN, and missed in the other two. 55 of 57 were found, and missed by 0.13 eV on average (10% of the gap), and by up to 0.67. DD-r²SCAN's missed by 0.13, HISS's by 0.18 and r²SCAN's by 0.28. Differences within a host missed by 0.14 eV, which is 90% of their mean size, though those over 0.2 eV had the right sign in 93% of pairs. The only three in oxides (Ga₂O₃ and ZnO) were all about 0.4 eV too shallow (34 to 71% of their depth). HSE06's gaps of GaN and AlN are 8% too narrow, and the other hybrids' 5 to 16% too wide. Oxides' gaps may be further off.", "relaxation_energies": "Missed. 20 were too large by 0.17 eV on average (53% of the measured mean), as an offset and not a factor, and the other hybrids' were larger still. In GaN about 0.07 eV of that comes from how the measured ones are defined. Changes within a host were good to 28%, and those over 0.1 eV had the right sign in 96% of pairs. Ten phonon energies were 37% too low, largely as they leave out the ions beyond the cell.", "light": "Missed. All 16 energies were too low, by 0.45 eV on average (17%; DD-r²SCAN's missed by 12% and HISS's by 11%) and by up to 1.3 in ZnO, though changes over 0.2 eV within a host all had the right sign. Ten widths in GaN were within 11% on average, but their order was unreliable.", "cross_sections": "Missed badly. 30 of 44 got a value. The 16 that release under three times their relaxation energy were off by a median factor of 10, and by up to 10⁵. The other 14 were off by a median factor of about 6,000, and by up to 10¹⁰ or more, nearly all too low, as were all 7 at attractive centres.", "barriers": "Missed. The cross-sections' own had a value for only 11, which missed by 0.02 eV on average, or as much as their size. Of the 16 classical barriers on the curves, 8 were under 0.1 eV, and the rest were 0.12 to 2.3 eV. So a high barrier or a small cross-section here doesn't show that the real capture is slow."}, "known_error": "A random sample, of 69 levels of 25 defects, was repeated in HSE06 in a cell about twice as large, at one k-point. In gaps over 2 eV the levels moved by 0.3% of the gap on average, the relaxation energies by 1.5% of their mean and the barriers by 5% of theirs. In narrower gaps those were 1.3%, 7% and 27%, the last mostly in a few cases. Cross-sections typically moved under twofold, but at worst by over 10⁵ (in Ge). By the later, fuller set of those repeats, about one in nine distances between the minima, and one in seven Huang–Rhys factors, moved by 10% or more. Searching 26 crossings in all coordinates changed their barriers by about 20% of their mean, and lowered 5 by over 0.1 eV. In a small cell, VASP's HSE06 repeated 172 sums of the two relaxation energies to 0.3% of their mean in the wider gaps, and to 0.5% in the narrower. In one more it ended in another electronic state, and was 55% higher. A barrier that rests on an extended curve is rough. Searching 61 defects again, with three times the random moves, found a lower state at 7 of their 183 stable charges (4%).", "definitions": "Q is the mass-weighted distance along the straight line from the higher charge's minimum (x = 0) to the lower's (x = 1). A charge's relaxation energy is its energy at the other's structure above its own minimum. Its phonon energy is from the cell's curvature along Q about that minimum, and its Huang–Rhys factor counts the phonons in its relaxation. A barrier on the curves is the least classical energy at which the two states meet, with the carrier at its band's edge. Tunnelling or a crossing off the line can make a real activation energy far lower, and a repulsive centre's field adds to it. Marcus's is (released − λ)²/4λ, for the mean relaxation energy λ, where the two are within twofold. A capture is inverted if it releases more than the final charge's relaxation energy. Light's energies are vertical ones, between the level and that band's edge. They're given where they lie in the gap and both charges keep the carrier on the defect, and don't show that it glows. A width is at half height, for a Gaussian. It takes one vibration along the line for all those in the cell, and so is narrower than they would give wherever soft and stiff ones both take part. A cross-section is for direct capture by many phonons alone, into one final structure, and is the coefficient over √(3kT/m), with the density-of-states mass. It leaves out capture through excited or hydrogen-like states, other vibrations, Auger capture and light, so a real one can be far larger. The carrier is taken to be in its band, though many oxides trap holes by themselves. A host's atom between the sites, with an empty site beside it, has sometimes just swung aside by about 1 Å, with its bonds whole. A small v is a vacancy.", "notes_with_values_in_HSE06_unless_they_name_another_method": ["Some of these results are doubtful; see the notes after them."], "band_gap_eV": {"HSE06": 5.47, "DD-r²SCAN": 6.24, "HISS": 6.16, "r²SCAN": 4.39}, "level_above_valence_band_eV": {"HSE06": 0.55, "DD-r²SCAN": 1.02, "HISS": 1.02}, "distance_between_the_minima_u½Å": {"HSE06": 3.06, "DD-r²SCAN": 3.05, "HISS": 3.26}, "longest_move_of_an_atom_Å": {"HSE06": 0.2, "DD-r²SCAN": 0.22, "HISS": 0.23}, "part_of_each_relaxation_energy_from_ions_beyond_the_cell_eV": 0.33, "states": [{"charge": 0, "net_spin_μB": 3, "structure_in_HSE06": "A 12-fold site of La is empty.", "relaxation_is_a_rough_one_from_an_extended_curve_in": "HSE06, DD-r²SCAN and HISS", "relaxation_energy_eV": {"HSE06": 1.01, "DD-r²SCAN": 1.08, "HISS": 1.34}, "phonon_energy_meV": {"HSE06": 26, "DD-r²SCAN": 29, "HISS": 29}, "Huang_Rhys_factor": {"HSE06": 31.0, "DD-r²SCAN": 30.0, "HISS": 39.0}}, {"charge": -1, "net_spin_μB": 2, "structure_in_HSE06": "A 12-fold site of La is empty.", "relaxation_energy_eV": {"HSE06": 1.17, "DD-r²SCAN": 1.4, "HISS": 1.53}, "phonon_energy_meV": {"HSE06": 30, "DD-r²SCAN": 32, "HISS": 32}, "Huang_Rhys_factor": {"HSE06": 32.0, "DD-r²SCAN": 37.0, "HISS": 42.0}}], "electron_capture": {"reaction": "v_La(0) + e⁻ → v_La(-1)", "centre": "neutral", "energy_released_eV": {"HSE06": 4.91, "DD-r²SCAN": 5.22, "HISS": 5.14}, "barrier_rests_on_an_extended_curve_in": "HSE06, DD-r²SCAN and HISS", "barrier_on_the_curves_eV": {"HSE06": "over 2.5", "DD-r²SCAN": "over 2.5"}, "Marcus's_barrier_eV": {"HSE06": "over 2.5", "DD-r²SCAN": "over 2.5", "HISS": 2.4}, "emitted_light_eV": {"HSE06": 3.74, "DD-r²SCAN": 3.82, "HISS": 3.61}, "its_width_at_0_K_eV": {"DD-r²SCAN": 0.57, "HISS": 0.58}, "no_cross_section": "No usable electron–phonon coupling was obtained."}, "hole_capture": {"reaction": "v_La(-1) + h⁺ → v_La(0)", "centre": "attractive", "energy_released_eV": {"HSE06": 0.55, "DD-r²SCAN": 1.02, "HISS": 1.02}, "barrier_rests_on_an_extended_curve_in": "HSE06, DD-r²SCAN and HISS", "barrier_on_the_curves_eV": {"HSE06": 0.06, "DD-r²SCAN": 0.0, "HISS": 0.02}, "Marcus's_barrier_eV": {"HSE06": 0.07, "DD-r²SCAN": 0.01, "HISS": 0.03}, "absorbed_light_that_frees_the_carrier_eV": {"HSE06": 1.72, "DD-r²SCAN": 2.42, "HISS": 2.54}, "no_cross_section": "No usable electron–phonon coupling was obtained."}, "agreement_between_methods": {"the_level_lies": {"in the gap's lower half": "HSE06, DD-r²SCAN and HISS"}, "the_lower_barrier_on_the_curves_is": {"the hole's": "HSE06, DD-r²SCAN and HISS"}, "the_electron's_capture_is": {"inverted": "HSE06, DD-r²SCAN and HISS"}, "the_hole's_capture_is": {"not inverted": "HSE06, DD-r²SCAN and HISS"}, "range_of_λ_among_the_hybrids_as_percent_of_its_mean": 27}, "atoms_in_HSE06": {"orbital_that_takes_the_carrier": "By Löwdin's projections at x = 0.5 and one k-point, which can make like atoms differ, it has 53% on O3 (mostly p), and 8% on the half of the atoms that is furthest from the defect.", "bonds_and_near_distances_that_change_most_Å_from_0_to_-1": ["O3–La3 2.940 → 2.630", "O6–O3 4.639 → 4.842", "O8–O3 4.641 → 4.842", "O5–O3 3.638 → 3.796", "O15–La5 2.725 → 2.579", "O16–La4 2.725 → 2.580", "O13–La1 2.751 → 2.622", "O14–La2 2.749 → 2.623", "La3–O17 2.448 → 2.558"], "shortest_distances_between_a_vacancy's_neighbours_Å": ["O–O 2.73 → 2.72 (2.68 in the perfect crystal)", "O–O 2.73 → 2.72 (2.68 in the perfect crystal)", "O–O 2.73 → 2.73 (2.70 in the perfect crystal)", "O–O 2.73 → 2.73 (2.70 in the perfect crystal)", "O–O 2.73 → 2.73 (2.70 in the perfect crystal)", "O–O 2.73 → 2.73 (2.70 in the perfect crystal)"], "columns": "atom | place at x = 0, in Å from the defect's middle | move to x = 1, in Å | moments at x = 0 and 1, in μB | Bader charges likewise", "nearest_atoms": ["O1 | 1.25 -2.17 0.00 | -0.02 0.00 -0.02 | 0.72 0.72 | -1.03 -1.02", "O2 | 1.25 2.17 0.00 | -0.02 0.00 0.02 | 0.72 0.72 | -1.03 -1.03", "O3 | -2.50 0.00 0.00 | -0.20 0.00 0.00 | 0.72 0.00 | -1.03 -1.60", "O4 | -1.32 0.95 2.27 | 0.01 -0.01 -0.01 | 0.02 0.00 | -1.58 -1.59", "O5 | -0.17 1.62 -2.27 | 0.03 0.00 0.00 | 0.02 0.03 | -1.58 -1.58", "O6 | 1.49 -0.67 -2.27 | 0.02 0.01 -0.02 | 0.02 0.02 | -1.58 -1.58", "O7 | -0.17 -1.62 2.27 | 0.03 0.00 0.00 | 0.02 0.03 | -1.58 -1.58", "O8 | 1.49 0.67 2.27 | 0.02 -0.01 0.02 | 0.02 0.02 | -1.58 -1.58", "O9 | -1.32 -0.95 -2.27 | 0.01 0.01 0.01 | 0.02 0.00 | -1.58 -1.59", "O10 | 2.91 0.00 0.00 | -0.02 0.00 0.00 | 0.03 0.04 | -1.57 -1.57", "O11 | -1.46 -2.52 0.00 | -0.02 0.01 0.04 | 0.03 0.01 | -1.57 -1.58", "O12 | -1.46 2.52 0.00 | -0.02 -0.01 -0.04 | 0.03 0.01 | -1.57 -1.58", "Al1 | 0.00 0.00 -3.22 | 0.00 0.00 0.00 | 0.00 0.00 | 2.59 2.59", "Al2 | 0.00 0.00 3.22 | 0.00 0.00 0.00 | 0.00 0.00 | 2.59 2.59", "O13 | -3.94 -0.59 -2.13 | 0.00 -0.06 -0.10 | 0.03 0.00 | -1.57 -1.59", "O14 | -3.94 0.59 2.13 | 0.00 0.06 0.10 | 0.03 0.00 | -1.57 -1.59", "O15 | -4.10 2.11 -0.02 | -0.06 0.10 0.07 | 0.04 0.00 | -1.57 -1.59", "O16 | -4.10 -2.11 0.02 | -0.06 -0.09 -0.07 | 0.04 0.00 | -1.57 -1.59", "La1 | -2.67 -1.53 -4.38 | -0.01 0.00 0.02 | 0.00 0.00 | 2.19 2.19", "La2 | -2.67 1.53 4.38 | -0.01 0.00 -0.02 | 0.00 0.00 | 2.19 2.19", "La3 | -5.44 0.00 0.00 | 0.10 0.00 0.00 | 0.00 0.00 | 2.19 2.19", "La4 | -5.38 -3.09 -2.19 | 0.03 0.01 0.01 | 0.00 0.00 | 2.19 2.19", "La5 | -5.38 3.09 2.19 | 0.03 -0.01 -0.01 | 0.00 0.00 | 2.19 2.19", "O17 | -7.89 0.00 0.00 | -0.01 0.00 0.00 | 0.00 0.00 | -1.59 -1.60"]}, "curves_in_HSE06": {"columns": "x | Q in u½Å | the cell's energy in eV above its own minimum, of v_La(0) | of v_La(-1). Brackets mark a point that the curve leaves out, as one charge's electrons are changing their state there or before it, and a dash one that wasn't obtained.", "points": ["-1.77 | -5.40 | 2.602 | –", "-1.31 | -4.00 | 1.405 | –", "-0.87 | -2.67 | 0.610 | –", "-0.45 | -1.39 | 0.160 | (1.014)", "0.00 | 0.00 | 0.000 | (0.844)", "0.25 | 0.76 | 0.044 | 0.540", "0.50 | 1.53 | 0.162 | 0.245", "0.75 | 2.29 | (0.312) | 0.063", "1.00 | 3.06 | (0.402) | 0.000", "1.38 | 4.20 | (0.575) | 0.150", "1.75 | 5.34 | (1.028) | 0.616", "2.11 | 6.44 | (1.815) | 1.421", "2.47 | 7.54 | – | 2.628"]}, "host_crystal": {"primitive_cell_Å": ["-2.6844 1.5498 4.3704", "-2.6844 -1.5498 -4.3704", "0.0000 -3.0997 4.3704"], "supercell_matrix": [[-1, 1, -1], [-1, 1, 3], [3, 1, -1]], "nearest_image_Å": 13.1, "means_over_directions_in_r²SCAN": {"optical_permittivity": 4.42, "static_permittivity": 27.1, "mean_longitudinal_optical_phonon_meV": 78}, "masses_of_one_band_and_valley_in_HSE06": {"electron": {"density_of_states": 0.57, "harmonic_mean": 0.56}, "hole": {"density_of_states": 2.6, "harmonic_mean": 1.6}}}, "notes_on_the_results": {"notes_with_values_in_HSE06_unless_they_name_another_method": ["In the search for starts v_La(0) had another spin within 0.1 eV, so its spin is undecided.", "In HSE06 the carrier changes its orbital on the defect between the minima. The curves keep to one orbital, so barriers beyond that change are less sure.", "In r²SCAN a carrier spread over the cell on relaxing, so there are no values."]}, "run_times": ["HSE06 relaxation and search for lower electronic states in our DFT code, 3 runs (159 atoms): 30 to 43 s each on one H100.", "HSE06 in our DFT code: both charges' relaxations, the points of both curves, and the searches for lower electronic states (159 atoms): 275 s on one H100.", "HSE06 relaxation of the perfect supercell, and band edges in the primitive cell, in our DFT code (160 atoms): 13 s on one H100.", "HSE06 electron–phonon couplings with the band edges in our DFT code (159 atoms): 121 s on one H100.", "DD-r²SCAN in our DFT code: both charges' relaxations, the points of both curves, and the searches for lower electronic states (159 atoms): 326 s on one H100.", "DD-r²SCAN relaxation of the perfect supercell, and band edges in the primitive cell, in our DFT code (160 atoms): 14 s on one H100.", "HISS in our DFT code: both charges' relaxations, the points of both curves, and the searches for lower electronic states (159 atoms): 303 s on one H100.", "HISS relaxation of the perfect supercell, and band edges in the primitive cell, in our DFT code (160 atoms): 25 s on one H100.", "r²SCAN in our DFT code: both charges' relaxations, the points of both curves, and the searches for lower electronic states (159 atoms): 1,543 s on 32 vCPUs (AMD EPYC 9755).", "r²SCAN relaxation of the perfect supercell, and band edges in the primitive cell, in our DFT code (160 atoms): 40 s on 32 vCPUs (Intel Xeon)."]}